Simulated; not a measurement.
{"material": "Ag(111) on ZrSi(210) (FeB structure)", "family": "metal films on silicides and a germanide", "design": {"metal": "Ag(111)", "substrate": "ZrSi(210)"}, "interface": "Ag(111) on ZrSi(210) (FeB structure)", "metal_structure": "fcc", "model": "A clean film on a clean face, at 0 K. It is strained to a common cell with at least six of its atoms to a layer, and never to a smaller one or a multiple of that, even where the two lattices match, so it usually meets the face at many different sites. The work of adhesion is the work to part them, or twice the metal's surface energy if that is less. The contact angle follows from it by the Young–Dupré equation.", "method": "r²SCAN+rVV10 with PAW at 450 eV, in the DFT code. The learned potential PET-MAD searched for the face's reconstruction and the film's placing, and DFT relaxed the lowest that it found, with the ceramic's lower half held and the film's outer layers rigid. There is no dipole correction. Each material's crystal and surface energy, and an insulator's band edges, were calculated once beforehand, and aren't among this design's timed runs.", "check_against_measurements": {"summary": "No measurement of wetting was found for these crystals, so the values are unchecked. On insulating oxides and halides, the same method's changes were 0.73 J/m² off, against 0.84 for predicting none.", "properties": {}}, "work_of_adhesion_J_per_m2": 2.11, "work_to_part_J_per_m2": 2.11, "work_to_part_before_sides_relax_J_per_m2": 2.23, "work_to_part_by_PET_MAD_J_per_m2": 1.8, "given_back_as_sides_relax_J_per_m2": {"film": 0.09, "ceramic": 0.04}, "contact_angle_degrees": 45, "metal_surface_energy_J_per_m2": 1.24, "ceramic_surface_energy_mean_of_both_faces_J_per_m2": 1.79, "first_layer_above_highest_ceramic_atom_angstrom": 2.04, "first_layer_to_nearest_ceramic_atom": {"Ag–Si": {"least_angstrom": 2.49, "mean_angstrom": 2.79, "film_atoms": 15, "film_atoms_near_the_least": 11, "near_means_within_angstrom": 0.35}, "Ag–Zr": {"least_angstrom": 2.79, "mean_angstrom": 3.07, "film_atoms": 15, "film_atoms_near_the_least": 9, "near_means_within_angstrom": 0.35}}, "in_the_top_angstrom_of_a_cell_of_the_bare_face": "4 Si and 4 Zr", "area_angstrom2": 109.4, "film_principal_strains": [0.0316, -0.0171], "angle_as_laid_between_film_shortest_in_plane_bond_and_face_shortest_repeat_degrees": 13.6, "k_mesh": [3, 3, 1], "crystals": ["ZrSi is indexed in Pnma, with a = 6.993 Å, b = 3.785 Å, c = 5.306 Å, as DFT relaxed it. It started from the Materials Project's entry mp-893, which PET-MAD relaxed first."], "structure_relaxed_by_PET_MAD": {"cell_angstrom": [[-10.306, 0.0, 0.0], [0.0, -10.612, 0.0], [0.0, 0.0, 28.94]], "elements": ["Si", "Si", "Si", "Si", "Zr", "Zr", "Zr", "Zr", "Zr", "Zr", "Zr", "Zr", "Si", "Si", "Si", "Si", "Si", "Si", "Si", "Si", "Zr", "Zr", "Zr", "Zr", "Zr", "Zr", "Zr", "Zr", "Si", "Si", "Si", "Si", "Si", "Si", "Si", "Si", "Zr", "Zr", "Zr", "Zr", "Zr", "Zr", "Zr", "Zr", "Si", "Si", "Si", "Si", "Si", "Si", "Si", "Si", "Zr", "Zr", "Zr", "Zr", "Zr", "Zr", "Zr", "Zr", "Si", "Si", "Si", "Si", "Ag", "Ag", "Ag", "Ag", "Ag", "Ag", "Ag", "Ag", "Ag", "Ag", "Ag", "Ag", "Ag", "Ag", "Ag", "Ag", "Ag", "Ag", "Ag", "Ag", "Ag", "Ag", "Ag", "Ag", "Ag", "Ag", "Ag", "Ag", "Ag", "Ag", "Ag", "Ag", "Ag", "Ag", "Ag", "Ag", "Ag", "Ag", "Ag", "Ag", "Ag", "Ag", "Ag", "Ag", "Ag", "Ag", "Ag", "Ag", "Ag", "Ag", "Ag", "Ag", "Ag", "Ag", "Ag", "Ag", "Ag", "Ag", "Ag", "Ag"], "positions_angstrom": [[-3.272, -3.408, 5.5], [-3.272, -8.714, 5.5], [-8.425, -4.552, 5.5], [-8.425, -9.858, 5.5], [-0.593, -3.302, 5.85], [-0.593, -8.608, 5.85], [-5.746, -4.658, 5.85], [-5.746, -9.964, 5.85], [-2.663, -0.666, 6.326], [-2.663, -5.972, 6.326], [-7.816, -1.987, 6.326], [-7.816, -7.293, 6.326], [-5.083, -1.957, 6.205], [-5.083, -7.263, 6.205], [-10.236, -0.697, 6.206], [-10.236, -6.003, 6.206], [-6.059, -3.343, 8.141], [-6.059, -8.65, 8.141], [-0.906, -4.616, 8.142], [-0.906, -9.922, 8.142], [-3.336, -3.307, 8.307], [-3.336, -8.613, 8.307], [-8.488, -4.652, 8.307], [-8.488, -9.958, 8.307], [-5.422, -0.662, 8.825], [-5.422, -5.969, 8.825], [-0.268, -1.991, 8.825], [-0.268, -7.297, 8.825], [-7.848, -1.926, 8.988], [-7.848, -7.232, 8.988], [-2.694, -0.727, 8.988], [-2.694, -6.033, 8.988], [-8.769, -3.387, 10.724], [-8.775, -8.685, 10.717], [-3.618, -4.569, 10.719], [-3.621, -9.874, 10.719], [-6.047, -3.297, 10.888], [-6.048, -8.6, 10.886], [-0.892, -4.657, 10.884], [-0.896, -9.963, 10.869], [-8.108, -0.654, 11.406], [-8.101, -5.964, 11.436], [-2.947, -1.99, 11.425], [-2.949, -7.291, 11.422], [-0.222, -1.964, 11.543], [-0.224, -7.254, 11.551], [-5.378, -0.686, 11.545], [-5.373, -5.99, 11.557], [-6.313, -4.596, 13.405], [-6.334, -9.9, 13.393], [-1.167, -3.354, 13.412], [-1.18, -8.653, 13.366], [-8.751, -3.3, 13.453], [-8.772, -8.618, 13.432], [-3.601, -4.628, 13.443], [-3.611, -9.945, 13.443], [-0.566, -0.648, 13.828], [-0.506, -5.974, 13.884], [-5.714, -1.989, 13.848], [-5.669, -7.306, 13.87], [-3.017, -1.905, 14.186], [-2.998, -7.224, 14.181], [-8.187, -0.668, 14.148], [-8.118, -6.036, 14.229], [-13.52, -3.228, 16.372], [-10.667, -2.515, 16.231], [-18.134, -1.875, 16.334], [-15.387, -0.967, 16.444], [-14.199, -6.001, 16.313], [-11.518, -5.3, 16.534], [-8.754, -4.607, 16.331], [-16.239, -3.983, 16.162], [-14.697, -8.813, 16.298], [-11.923, -8.237, 16.193], [-9.3, -7.421, 16.307], [-16.937, -6.736, 16.512], [-12.635, -0.368, 16.305], [-9.815, -10.245, 16.352], [-17.403, -9.522, 16.104], [-15.055, -2.643, 18.718], [-12.273, -1.945, 18.692], [-9.516, -1.252, 18.69], [-17.089, -0.508, 18.692], [-15.718, -5.464, 18.711], [-13.012, -4.746, 18.782], [-10.23, -4.041, 18.729], [-17.771, -3.377, 18.686], [-16.343, -8.345, 18.706], [-13.604, -7.591, 18.693], [-10.88, -6.934, 18.715], [-18.482, -6.166, 18.774], [-14.28, -10.41, 18.738], [-11.536, -9.732, 18.675], [-8.774, -9.007, 18.69], [-16.611, -2.11, 21.087], [-13.862, -1.402, 21.087], [-11.114, -0.695, 21.087], [-8.366, 0.012, 21.087], [-17.298, -4.94, 21.087], [-14.55, -4.232, 21.087], [-11.801, -3.525, 21.087], [-9.053, -2.818, 21.087], [-17.985, -7.77, 21.087], [-15.237, -7.062, 21.087], [-12.488, -6.355, 21.087], [-9.74, -5.648, 21.087], [-15.924, -9.892, 21.087], [-13.175, -9.185, 21.087], [-10.427, -8.478, 21.087], [-13.404, -3.053, 23.44], [-10.656, -2.346, 23.44], [-18.214, -1.638, 23.44], [-15.466, -0.931, 23.44], [-14.092, -5.883, 23.44], [-11.343, -5.176, 23.44], [-8.595, -4.468, 23.44], [-16.153, -3.761, 23.44], [-14.779, -8.713, 23.44], [-12.03, -8.006, 23.44], [-9.282, -7.298, 23.44], [-16.84, -6.591, 23.44], [-12.717, -0.223, 23.44], [-9.969, -10.128, 23.44], [-17.527, -9.421, 23.44]]}, "structure_relaxed_by_DFT": {"cell_angstrom": [[-10.306, 0.0, 0.0], [0.0, -10.612, 0.0], [0.0, 0.0, 28.94]], "elements": ["Si", "Si", "Si", "Si", "Zr", "Zr", "Zr", "Zr", "Zr", "Zr", "Zr", "Zr", "Si", "Si", "Si", "Si", "Si", "Si", "Si", "Si", "Zr", "Zr", "Zr", "Zr", "Zr", "Zr", "Zr", "Zr", "Si", "Si", "Si", "Si", "Si", "Si", "Si", "Si", "Zr", "Zr", "Zr", "Zr", "Zr", "Zr", "Zr", "Zr", "Si", "Si", "Si", "Si", "Si", "Si", "Si", "Si", "Zr", "Zr", "Zr", "Zr", "Zr", "Zr", "Zr", "Zr", "Si", "Si", "Si", "Si", "Ag", "Ag", "Ag", "Ag", "Ag", "Ag", "Ag", "Ag", "Ag", "Ag", "Ag", "Ag", "Ag", "Ag", "Ag", "Ag", "Ag", "Ag", "Ag", "Ag", "Ag", "Ag", "Ag", "Ag", "Ag", "Ag", "Ag", "Ag", "Ag", "Ag", "Ag", "Ag", "Ag", "Ag", "Ag", "Ag", "Ag", "Ag", "Ag", "Ag", "Ag", "Ag", "Ag", "Ag", "Ag", "Ag", "Ag", "Ag", "Ag", "Ag", "Ag", "Ag", "Ag", "Ag", "Ag", "Ag", "Ag", "Ag", "Ag", "Ag"], "positions_angstrom": [[-3.272, -3.408, 5.5], [-3.272, -8.714, 5.5], [-8.425, -4.552, 5.5], [-8.425, -9.858, 5.5], [-0.593, -3.302, 5.85], [-0.593, -8.608, 5.85], [-5.746, -4.658, 5.85], [-5.746, -9.964, 5.85], [-2.663, -0.666, 6.326], [-2.663, -5.972, 6.326], [-7.816, -1.987, 6.326], [-7.816, -7.293, 6.326], [-5.083, -1.957, 6.205], [-5.083, -7.263, 6.205], [-10.236, -0.697, 6.206], [-10.236, -6.003, 6.206], [-6.059, -3.343, 8.141], [-6.059, -8.65, 8.141], [-0.906, -4.616, 8.142], [-0.906, -9.922, 8.142], [-3.336, -3.307, 8.307], [-3.336, -8.613, 8.307], [-8.488, -4.652, 8.307], [-8.488, -9.958, 8.307], [-5.422, -0.662, 8.825], [-5.422, -5.969, 8.825], [-0.268, -1.991, 8.825], [-0.268, -7.297, 8.825], [-7.848, -1.926, 8.988], [-7.848, -7.232, 8.988], [-2.694, -0.727, 8.988], [-2.694, -6.033, 8.988], [-8.822, -3.381, 10.715], [-8.833, -8.68, 10.706], [-3.669, -4.569, 10.712], [-3.678, -9.876, 10.708], [-6.1, -3.305, 10.899], [-6.105, -8.609, 10.892], [-0.946, -4.634, 10.893], [-0.953, -9.943, 10.879], [-8.19, -0.649, 11.392], [-8.183, -5.959, 11.41], [-3.031, -1.986, 11.405], [-3.035, -7.288, 11.393], [-0.31, -1.958, 11.543], [-0.313, -7.245, 11.551], [-5.463, -0.688, 11.544], [-5.46, -5.987, 11.556], [-6.424, -4.601, 13.402], [-6.44, -9.901, 13.378], [-1.274, -3.321, 13.434], [-1.292, -8.621, 13.369], [-8.856, -3.292, 13.436], [-8.882, -8.612, 13.414], [-3.711, -4.616, 13.427], [-3.721, -9.935, 13.424], [-0.656, -0.618, 13.812], [-0.594, -5.946, 13.877], [-5.806, -1.986, 13.861], [-5.763, -7.312, 13.866], [-3.104, -1.871, 14.186], [-3.085, -7.201, 14.164], [-8.278, -0.67, 14.163], [-8.203, -6.058, 14.225], [-13.549, -3.266, 16.304], [-10.699, -2.575, 16.152], [-18.151, -1.911, 16.275], [-15.407, -0.987, 16.427], [-14.232, -6.032, 16.264], [-11.556, -5.35, 16.52], [-8.78, -4.635, 16.276], [-16.266, -4.028, 16.102], [-14.71, -8.833, 16.246], [-11.936, -8.295, 16.072], [-9.347, -7.446, 16.262], [-16.992, -6.776, 16.479], [-12.668, -0.407, 16.258], [-9.811, -10.293, 16.3], [-17.409, -9.557, 16.028], [-15.061, -2.667, 18.641], [-12.28, -1.977, 18.604], [-9.524, -1.288, 18.608], [-17.106, -0.531, 18.609], [-15.73, -5.495, 18.631], [-13.036, -4.763, 18.707], [-10.237, -4.064, 18.651], [-17.781, -3.416, 18.595], [-16.337, -8.374, 18.622], [-13.593, -7.616, 18.604], [-10.879, -6.974, 18.636], [-18.498, -6.184, 18.705], [-14.274, -10.425, 18.666], [-11.538, -9.754, 18.567], [-8.762, -9.033, 18.601], [-16.598, -2.12, 20.966], [-13.85, -1.413, 20.966], [-11.102, -0.705, 20.966], [-8.353, 0.002, 20.966], [-17.285, -4.95, 20.966], [-14.537, -4.243, 20.966], [-11.789, -3.535, 20.966], [-9.04, -2.828, 20.966], [-17.972, -7.78, 20.966], [-15.224, -7.073, 20.966], [-12.476, -6.365, 20.966], [-9.727, -5.658, 20.966], [-15.911, -9.903, 20.966], [-13.163, -9.195, 20.966], [-10.414, -8.488, 20.966], [-13.392, -3.064, 23.319], [-10.644, -2.356, 23.319], [-18.202, -1.649, 23.319], [-15.453, -0.941, 23.319], [-14.079, -5.894, 23.319], [-11.331, -5.186, 23.319], [-8.582, -4.479, 23.319], [-16.14, -3.771, 23.319], [-14.766, -8.724, 23.319], [-12.018, -8.016, 23.319], [-9.269, -7.309, 23.319], [-16.827, -6.601, 23.319], [-12.705, -0.234, 23.319], [-9.956, -10.139, 23.319], [-17.514, -9.431, 23.319]]}, "run_times": ["search of a film's placings with PET-MAD (124 atoms): 51 s on 16 vCPUs (AMD EPYC).", "r²SCAN+rVV10 relaxation of a slab, 5 runs (60 to 124 atoms): 70 to 380 s each on 16 vCPUs (AMD EPYC, Intel Xeon)."]}